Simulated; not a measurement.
{"formula": "LiTbO2", "space_group": "Pnma", "property": "electronic permittivity and Born charges", "method": {"name": "HSE06 perturbation theory, with the ions held, on the structure from r²SCAN", "program": "our DFT code", "known_error": "In our tests of HSE06 on 19 crystals without moments, the electronic permittivity was typically 2% from the measured one, and at worst 35% too low, but no tested crystal had 4f in the core."}, "notes": ["The indices and the reflectance, at normal incidence, hold well below the gap and above the vibrations, and the polarisability is by Clausius and Mossotti's relation. A single permittivity is a mean over directions, and the single index and the reflectance follow from the mean electronic permittivity. The principal indices are listed lowest first, and the birefringence is their spread.", "Tensors have x along a and y in the plane of a and b, and a Born tensor is that of the atom at its site's listed position, with a row for each direction of the field. An element's sites are numbered in the structure's order.", "The structure's stability wasn't tested in HSE06.", "The remaining notes are on the crystal's structure and ground state.", "Tb is calculated as trivalent, with its 4f electrons held in the core, so their moment and levels are left out. Its PAW file is pslibrary's, regenerated with an added f projector that was set by agreement with VASP.", "Tb's filled 4f level can really lie above the anions' bands, and narrow the gap greatly.", "The gap in r²SCAN is usually too narrow, unless a real 4f level lies inside it."], "caution": "Some of these results are doubtful; see the notes after them.", "values": {"electronic_permittivity": 3.42, "refractive_index": 1.85, "principal_refractive_indices": [1.797, 1.853, 1.9], "birefringence": 0.103, "reflectance_below_the_gap": 0.089, "electronic_polarisability_Å3_per_formula_unit": 5.37, "electronic_permittivity_tensor": [[3.44, 0, 0], [0, 3.61, 0], [0, 0, 3.23]], "born_charges_e": [{"site": "Li", "mean": 1.0, "tensor": [[0.92, 0, -0.01], [0, 0.95, 0], [0.01, 0, 1.14]]}, {"site": "Tb", "mean": 3.72, "tensor": [[3.79, 0, -0.14], [0, 4.1, 0], [-0.33, 0, 3.28]]}, {"site": "O1", "mean": -2.31, "tensor": [[-2.35, 0, 0.02], [0, -2.48, 0], [0.02, 0, -2.1]]}, {"site": "O2", "mean": -2.42, "tensor": [[-2.37, 0, 0.84], [0, -2.56, 0], [0.86, 0, -2.33]]}]}, "structure": {"cell": {"a": 11.23, "b": 3.39, "c": 5.283}, "sites": [["Li", "4c", 0.0657, 0.25, 0.0961], ["Tb", "4c", 0.3596, 0.25, 0.0453], ["O", "4c", 0.0268, 0.25, 0.743], ["O", "4c", 0.2036, 0.25, 0.3029]], "relaxed_in": "r²SCAN", "starting_structure": "a calculated one from the Materials Project"}, "ground_state": {"method": "r²SCAN", "program": "our DFT code", "energy_above_hull_meV_per_atom": 0, "magnetic_order_without_4f_moments": "none"}, "notes_on_the_results": {"notes": ["The field's k-mesh was a little too coarse. So HSE06's response is corrected by two thirds of the change that r²SCAN shows from that mesh to a converged one, since HSE06's electronic permittivity changed by about that share in our tests. Uncorrected, the mean electronic permittivity is 3.39.", "The remaining notes are on the crystal's structure and ground state.", "Only estimates put some other structures of this formula higher, so one may still be lower. They rest on stored DFT results in VASP's r²SCAN, shifted by a fit to the scale of our DFT code's r²SCAN. Only the shift depends on structures that a learned potential relaxed."]}, "run_times": {"this_property": ["Our DFT code, HSE06 single point (16 atoms, 12 k-points): 22 s on 16 vCPUs (AMD EPYC).", "Our DFT code, HSE06 DFPT permittivity and Born charges with their ground state (16 atoms, 12 k-points): 5.1 min on 16 vCPUs (AMD EPYC).", "Our DFT code, r²SCAN DFPT permittivity and Born charges with their ground state (16 atoms, 12 k-points): 45 s on 4 vCPUs (AMD EPYC).", "Our DFT code, r²SCAN DFPT permittivity and Born charges with their ground state (16 atoms, 48 k-points, 192-point k-mesh for the field's response in a reduced basis, 448-point k-mesh for the sum of the electric susceptibility): 81 s on 16 vCPUs (AMD EPYC).", "Together these used 1.9 vCPU-hours."]}}